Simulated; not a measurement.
{"property": "adsorption energy", "adsorbate": "Sn(NMe2)4", "adsorbate_name": "tetrakis(dimethylamido)tin", "adsorbate_formula": "C8H24N4Sn", "surface": "bare CoSi₂(111), ending in a Si–Co–Si trilayer", "series": ["Adsorption of the compounds M(NMe2)4 on bare CoSi₂(111), ending in a Si–Co–Si trilayer, changing the central atom M", "Adsorption of Sn(NMe2)4 on bare silicides and aluminides, changing the compound"], "definition": "The energy of the slab with one adsorbate, less those of the relaxed clean slab and the free adsorbate, so that a negative one means binding. It has no zero-point, thermal or spin–orbit term.", "method": "Plane-wave PAW DFT, with a dipole correction and Gaussian smearing of 0.2 eV, extrapolated to none. r²SCAN+rVV10 relaxed the slabs at a cutoff of 570 eV with a shifted 3×3 mesh. rev-vdW-DF2 and vdW-DF2 each relaxed the lowest structure and its references again, with no search of its own (so a looser form may be lower in it) and with the slab scaled to its own lattice, at 510 eV (570 for vdW-DF2). The free adsorbate is in a box, at Γ with 0.01 eV of smearing, relaxed from a conformer that the learned potential OrbMol chose. The DFT code's cutoffs are the middle of a smooth edge, and its single points have its search for lower electronic states. The slab's runs have no spin.", "slab": "The slab was cut from the bulk crystal, with 3 Si–Co–Si trilayers. The lowest is held at the bulk's places. Its cell has 54 Si and 27 Co, and one adsorbate on one side, which is 0.91 per nm².", "search": "The learned potential PET-MAD with D3 and another learned potential proposed poses from 240 starts and 48 further moves. DFT took a few steps in 13 trials, and went on to relax 3. The search was for the whole molecule, and didn't look for its reactions, whose products may lie much lower. Starts were put in contact, so a barrier may lie between the gas and a structure here.", "known_errors": "This sort of face wasn't checked against measurements. On others r²SCAN+rVV10 mostly bound small adsorbates too strongly, with mean errors of 23% for atoms, radicals and CO on bare metals, 31% for other molecules there and 41% on bare conducting compounds. Against the RPA on its own structures, on Cu, Ru, Mo and TiN, r²SCAN+rVV10 bound molecules more strongly by 0.42 eV on average (44%, in 38 cases), and atoms and radicals by 0.45 eV (12%, in 17). rev-vdW-DF2 did so by 21% and 13%. In 70 random cases, two searches that were at least as thorough as this one differed by over 0.05 eV in five (by up to 1.2 eV, or about 50%), and in a sixth only one of them found a minimum with the molecule whole. So a lower structure is missed in a few per cent or more. In 25 cases, 1.3 to 2 times the area moved the energy by 0.02 eV on average (1%), and 0.19 at most. On ten metallic faces two more held layers moved CO's and O's energies by 0.06 eV on average (2%), and by 0.13 at most.", "doubts": ["Some of these results are doubtful; see the notes after them."], "adsorption_energy_eV": {"r²SCAN+rVV10": -4.24, "rev-vdW-DF2": -3.92, "vdW-DF2": null}, "why_null": {"vdW-DF2": "It didn't keep this form in that functional. It is split into C6H18N3Sn (bonded to the surface's Co and Si) and C2H6N (bonded to the surface's Si). Within the adsorbate 1 Sn–N bond opened."}, "agreement": "The 2 functionals agree on the sign. They span 0.32 eV, or 8% of r²SCAN+rVV10's value.", "lower_product_from_another_start": {"about": "So in r²SCAN+rVV10 the whole adsorbate is at best metastable. The barrier to this wasn't calculated and may be high, and other products may lie lower.", "binding": "It is split into C6H18N3Sn (bonded to the surface's Co and Si) and C2H6N (bonded to the surface's Si). Within the adsorbate 1 Sn–N bond opened.", "energy_from_the_same_zero_eV": {"r²SCAN+rVV10": -4.8, "rev-vdW-DF2": -4.39, "vdW-DF2": -3.19}}, "in_r²SCAN+rVV10": {"geometry": {"about": "A bond here is a distance within 0.4 Å of the sum of two covalent radii, or 0.3 Å with H.", "binding": "Its Sn is bonded to 1 Co and 1 Si of the surface; 3 of its N are each bonded to 1 Si of the surface.", "bonds_to_the_surface": {"adsorbate Sn (which had bonds to 4 N) to surface Co": {"ang": [2.6], "bond_index_ICOBI": [0.36]}, "adsorbate N (which had bonds to 2 C and 1 Sn) to surface Si": {"ang": [1.86, 1.86, 1.94], "bond_index_ICOBI": [0.64, 0.65, 0.59]}, "adsorbate Sn (which had bonds to 4 N) to surface Si": {"ang": [2.88], "bond_index_ICOBI": [0.2]}}, "height_of_its_lowest_N_over_the_outermost_Si_ang": 1.94, "its_most_changed_bonds_free_and_adsorbed_ang": {"Sn–N": [[2.033, 2.462], [2.033, 2.42], [2.033, 2.328], [2.033, 2.072]], "C–N": [[1.451, 1.485], [1.451, 1.485], [1.45, 1.473], [1.451, 1.472]], "C–H": [[1.102, 1.09], [1.102, 1.091], [1.102, 1.092], [1.091, 1.083]]}, "largest_move_in_the_slab_but_for_H_ang": {"Co": 0.39}, "shortest_distance_to_its_periodic_images_ang": 2.37}, "parts_of_the_energy_eV": {"straining_the_slab": 0.8, "straining_the_adsorbate": 3.91, "between_its_periodic_images_without_the_slab": -0.06, "joining_the_two_in_those_shapes": -8.89}, "rVV10's_term_within_the_whole_eV": -1.2, "bader_charges_e": {"net_on_the_adsorbate's_atoms": -1.2, "at_its_closest_bonds_before_and_after": {"surface Co": [-1.02, -0.77], "adsorbate N (which had bonds to 2 C and 1 Sn)": [-1.24, -1.44], "adsorbate Sn (which had bonds to 4 N)": [2.14, 1.48], "surface Si": [0.41, 0.98]}}, "dipole_of_the_free_adsorbate_debye": 0.0, "work_function_clean_and_covered_eV": [5.33, 3.4], "d_band_centre_of_the_clean_site_from_the_fermi_level_eV": {"Co": -1.27}, "other_relaxed_structures": [{"binding": "Its Sn is bonded to 1 Co of the surface; 2 of its N are each bonded to 1 Si of the surface.", "closest_bonds": ["adsorbate Sn (which had bonds to 4 N) to surface Co, 2.60 Å", "adsorbate N (which had bonds to 2 C and 1 Sn) to surface Si, 1.85 Å"], "energy_from_the_same_zero_eV": -3.78}], "structure": {"about": "In Å, from the slab's nearest atom, with z along the outward normal.", "cell_ang": [[11.259, 0.0, 0.0], [-5.629, 9.75, 0.0], [0.0, 0.0, 32.0]], "adsorbate": ["Sn -0.81 1.95 1.94", "C -0.96 -1.08 2.42", "N 0.13 -0.28 1.84", "C 1.37 -0.76 2.46", "H -0.95 -0.94 3.51", "H -0.81 -2.14 2.19", "H -1.93 -0.78 2.02", "H 2.25 -0.36 1.95", "H 1.42 -1.85 2.39", "H 1.38 -0.46 3.51", "C -2.30 1.04 4.44", "N -1.07 1.67 3.97", "C -0.54 2.54 4.99", "H -2.84 0.55 3.63", "H -2.99 1.77 4.90", "H -2.07 0.28 5.20", "H -0.44 1.98 5.94", "H 0.46 2.90 4.74", "H -1.18 3.42 5.21", "C -2.14 5.26 2.43", "N -2.28 3.92 1.85", "C -3.48 3.33 2.47", "H -1.87 5.18 3.49", "H -1.40 5.86 1.90", "H -3.09 5.81 2.36", "H -3.36 3.32 3.55", "H -3.65 2.32 2.10", "H -4.36 3.93 2.22", "C 2.29 2.42 2.54", "N 1.19 3.14 1.84", "C 1.09 4.48 2.47", "H 2.53 1.52 2.00", "H 2.00 2.18 3.56", "H 3.18 3.06 2.55", "H 0.34 5.07 1.96", "H 2.05 5.00 2.37", "H 0.84 4.40 3.53"], "nearest_atoms_of_the_slab": ["Si 0.00 0.00 0.00", "Si -2.11 3.65 0.02", "Si 1.64 3.37 -0.03", "Si -0.13 6.72 -0.18", "Co -1.86 1.36 -0.36", "Si 3.64 0.18 -0.17", "Si -5.82 3.45 -0.14", "Si -2.04 -3.11 -0.15", "Si -3.93 6.67 -0.25", "Co -0.18 4.54 -0.86", "Si -3.87 0.20 0.02", "Co 1.74 1.22 -0.86", "Co -0.18 -2.05 -0.91", "Co -3.97 4.52 -0.90", "Co -2.03 7.76 -0.79", "Si -2.01 -0.80 -1.40", "Co 3.53 4.47 -0.69", "Si -3.80 2.31 -1.40", "Si -0.11 2.37 -1.48", "Si -2.06 5.61 -1.55", "Co -3.87 -1.94 -0.70", "Si 1.73 -0.94 -1.55", "Co -5.72 1.27 -0.70", "Si 3.63 2.33 -1.51", "Si 1.72 5.62 -1.51"]}}, "as_the_other_functionals_relaxed_it": {"rev-vdW-DF2": {"lattice_longer_by_percent": 0.8, "binding": "Its Sn is bonded to 1 Co of the surface; 3 of its N are each bonded to 1 Si of the surface.", "bond_from_its_Sn_to_Co_ang": 2.62}}, "orbital_levels_from_the_vacuum_eV": {"about": "An empty level within 1.2 eV of the vacuum is left out.", "r²SCAN+rVV10": {"free_adsorbate": {"highest_filled": -4.72}}}, "notes_on_the_results": {"doubts": ["It counts as whole, but has 2 Sn–N bonds stretched by over 18%, and so has gone part of the way to a reaction."]}, "runs_below": "They are those on the slab with its adsorbate, and any that ran out of memory. The references' had like inputs, and are left out with their warnings. The first steps were stopped after six on purpose, which the DFT code can call a failure.", "run_times": ["run in the DFT code that needed more memory, 2 runs: 44 to 490 s each on 8 vCPUs (AMD EPYC).", "relaxations with a learned potential, and not DFT (118 atoms): 65 s on one shared H100.", "search for poses with the learned potential PET-MAD-S 1.6.0 and D3 (118 atoms): 2,032 s on 16 vCPUs (AMD EPYC).", "r²SCAN+rVV10 first steps from several poses in the DFT code, 4 runs (118 atoms): 1,287 to 2,881 s each on 8 vCPUs (AMD EPYC, Intel Xeon).", "r²SCAN+rVV10 relaxation, 3 runs (118 atoms): 676 to 1,062 s each on 8 vCPUs (AMD EPYC, Intel Xeon).", "r²SCAN+rVV10 single point (118 atoms): 451 s on 16 vCPUs (AMD EPYC).", "r²SCAN+rVV10 single point, 2 runs (118 atoms): 340 to 794 s each on 8 vCPUs (AMD EPYC, Intel Xeon).", "rev-vdW-DF2 relaxation, 2 runs (118 atoms): 404 to 962 s each on 8 vCPUs (AMD EPYC, Intel Xeon).", "rev-vdW-DF2 single point, 2 runs (118 atoms): 128 to 289 s each on 8 vCPUs (AMD EPYC, Intel Xeon).", "vdW-DF2 relaxation, 2 runs (118 atoms): 736 to 858 s each on 8 vCPUs (AMD EPYC).", "vdW-DF2 single point, 2 runs (118 atoms): 95 to 355 s each on 8 vCPUs (AMD EPYC, Intel Xeon)."]}